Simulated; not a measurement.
{"formula": "SrPt2S3", "space_group": "P4_12_12", "property": "relaxed structure and formation energy", "method": {"name": "r²SCAN", "program": "our DFT code", "known_error": "On compounds other than oxides and halides in our tests, it missed measured formation enthalpies by 0.06 eV per atom and volumes by 1.6% on average. Its competing phases and elements may have used any of our builds. Put on one zero, their energies agreed within 0.13 meV per atom in nine of ten, but about one magnetic run in fifty ended in another state."}, "notes": ["A learned potential took the relaxation's first steps, and DFT finished it. No distortion of lower symmetry was looked for, except any that an order of spins or orbitals brings, so the crystal may be unstable against one.", "The values with spin–orbit coupling rest on a further run, with no atom moved. All the others leave it out. In our tests on six compounds, our DFT code and VASP differed by 0.01 eV per atom on average in the coupling's effect on the formation energy.", "The hull is built from a list of measured and predicted phases of these elements, in the same method. Most of those were relaxed by a learned potential and then loosely by DFT, which in a few left the potential's cell as it was.", "In our tests the cohesive energies of 22 transition metals missed by 0.4 eV per atom on average, and a compound carries its elements' errors in proportion.", "A label such as S1 counts that element's sites, in the structure's order.", "The formation energy is relative to fcc Sr (ferromagnetic in r²SCAN, unlike the real metal; the moments lower that metal by about 8 meV per Sr atom), fcc Pt and orthorhombic S₈.", "Our list of phases has no other structure of this formula, so none was compared.", "The gap in r²SCAN is typically 20 to 30% too narrow, by our tests."], "structure": {"cell": {"a": 6.759, "c": 12.145}, "sites": [["Sr", "4a", 0.1903, 0.1903, 0], ["Pt", "8b", 0.0013, 0.2478, 0.376], ["S", "4a", 0.7473, 0.7473, 0], ["S", "8b", 0.1568, 0.2509, 0.7494]], "relaxed_in": "r²SCAN", "before_relaxation": {"source": "a guess, made by putting other elements into another crystal's structure, and relaxing or resizing it with learned potentials", "space_group": "P4_12_12", "cell": {"a": 6.742, "c": 12.167}, "sites": [["Sr", "4a", 0.1874, 0.1874, 0], ["Pt", "8b", 0.0089, 0.2472, 0.3765], ["S", "4a", 0.739, 0.739, 0], ["S", "8b", 0.154, 0.258, 0.75]]}}, "values": {"formation_energy_eV_per_atom": -1.099, "energy_above_hull_meV_per_atom": 86, "cohesive_energy_eV_per_atom": 4.77, "band_gap_eV": 1.51, "gap_is_direct": false, "least_direct_gap_eV": 1.72, "density_g_per_cm3": 6.87, "volume_Å3_per_atom": 23.12, "magnetic_order": "none", "formation_energy_with_spin_orbit_eV_per_atom": -1.081, "band_gap_with_spin_orbit_eV": 1.49, "least_direct_gap_with_spin_orbit_eV": 1.7, "dimensions_of_bonding": 3, "is_polar": false, "nearest_neighbours_Å": {"Pt–S": 2.27, "Sr–S": 3.08}, "neighbours": {"Sr": "6 S (2 at 3.08, 2 at 3.18 and 2 at 3.63 Å) and 2 Pt at 3.57 Å [SrS₆ octahedron, uneven bonds, angles 76 to 103°; 3 more S at 4.23 to 4.26 Å]", "Pt": "4 S (2 at 2.27 and 2 at 2.35 Å) [PtS₄ square, angles 84 to 96°]", "S1": "4 Pt at 2.27 Å", "S2": "2 Pt at 2.35 Å (92° apart) and 3 Sr (1 at 3.08, 1 at 3.18 and 1 at 3.63 Å)"}, "shortest_distances_of_other_pairs_Å": {"Pt–Pt": 3.38}, "lowest_mixture_of_other_formulas": [{"formula": "PtS", "space_group": "P4_2/mmc", "share_of_atoms": 0.667, "formation_energy_eV_per_atom": -0.546, "structure_is_from": "the Materials Project"}, {"formula": "SrS", "space_group": "Fm-3m", "share_of_atoms": 0.333, "formation_energy_eV_per_atom": -2.464, "structure_is_from": "the Materials Project"}], "energy_above_that_mixture_meV_per_atom": 86}, "notes_on_the_results": {"notes": ["Through its 6 S, Sr shares edges with 4 Sr, and corners with 4 Sr (Sr–S–Sr 167°) and 12 Pt. Through its 4 S, Pt shares edges with 2 Pt, and corners with 6 Sr and 4 Pt (Pt–S–Pt 115 to 117°).", "The relaxed crystal is itself among the listed phases, one built by analogy with a form of BaPt₂S₃.", "No moments survive from a start with parallel spins.", "The band gap is indirect, from Γ to a point near k = (0.45, 0, 0). The least direct gap lies at a point near k = (0.41, 0, 0). Here k is in the reciprocal axes of the conventional cell."]}, "run_times": {"relaxation_and_ground_state": ["The learned potential PET-MAD, first guess at the structure, which DFT may not use (24 atoms): 13 s on 4 vCPUs (AMD EPYC).", "Our DFT code, r²SCAN single point, 3 runs (24 atoms): from 31 s (16 k-points, spin-polarised) to 84 s (64 k-points) on 4 vCPUs (Intel Xeon), summing to 2.5 min.", "Our DFT code, r²SCAN relaxation (24 atoms, 16 k-points, 6 steps): 29 s on 4 vCPUs (Intel Xeon).", "Our DFT code, r²SCAN single point with band energies, 2 runs (24 atoms, 16 k-points): 13 s (bands at 15 k-points) and 25 s (bands at 30 k-points) on 16 vCPUs (Intel Xeon).", "Our DFT code, r²SCAN single point with band energies (24 atoms, 16 k-points, bands at 7 k-points): 59 s on 4 vCPUs (Intel Xeon).", "Our DFT code, r²SCAN+SOC single point with band energies (24 atoms, 18 k-points, bands at 12 k-points): 35 s on 16 vCPUs (Intel Xeon).", "Together these used 36 vCPU-minutes."]}}